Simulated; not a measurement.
{"formula": "Ti4MoSe4", "space_group": "I4/m", "property": "orbital make-up of the electronic states", "method": {"name": "r²SCAN, with Löwdin's projections of the states", "program": "our DFT code", "known_error": "In our tests on 61 crystals, our DFT code and VASP agreed within 0.05 eV on a centre and 1 point on a share nine times in ten, but another choice of orbitals often changes a share by 10 to 60% of itself, and typically moves a centre by 0.1 eV, or by 0.3 for an early metal's d and 0.7 for a metal's p."}, "notes": ["Our DFT code projects the states on free atoms' orbitals, made orthogonal by Löwdin's method, and our own script averages over energy, so counts and shares are approximate.", "A shell's centre is the mean energy of the middle 80% of its filled states, over all its element's atoms, and its marks are the means around their 10% and 90% points. Its count includes its share of the bonds, so a formally empty shell has one too.", "Energies are from the Fermi level, and states are counted down to −17 eV. A shell may have gaps between its marks, so its centre is a mean and needn't be a level. Weight in a distant band can pull a mark far out, and the centre too.", "Densities of states are of both spins, and are converged to about 5%, except beside narrow peaks and in dips. Those at the Fermi level are averaged over about 0.1 eV, so beside a steep edge they take in its tail.", "The rest of the states lies in shells that aren't named, such as most elements' outer s, or in no orbital, as between the atoms. Most metals' empty p shells aren't projected on, so their neighbours' counts and shares take in part of that weight.", "These states are calculated without spin–orbit coupling, which would split Se 4p."], "structure": {"cell": {"a": 9.635, "c": 3.483}, "sites": [["Ti", "8h", 0.3098, 0.379, 0], ["Mo", "2a", 0, 0, 0], ["Se", "8h", 0.0604, 0.2752, 0]], "relaxed_in": "r²SCAN", "starting_structure": "a calculated one, made by putting other elements into a structure from the Materials Project or the Crystallography Open Database and relaxing it with the learned potential PET-OMat"}, "values": {"filled_shells": {"Ti 3d": {"electrons_per_atom": 3.0, "centre_eV": -2.26, "lower_mark_eV": -6.3, "upper_mark_eV": -0.3}, "Mo 4d": {"electrons_per_atom": 5.4, "centre_eV": -2.74, "lower_mark_eV": -5.7, "upper_mark_eV": -1.4}, "Se 4p": {"electrons_per_atom": 4.5, "centre_eV": -4.97, "lower_mark_eV": -6.6, "upper_mark_eV": -3.1}}, "states_at_the_fermi_level_per_eV_per_atom": 0.44, "mean_states_per_eV_per_atom_in_ranges_from_the_fermi_level": {"−1.5 to 0 eV": 0.53, "−0.3 to 0 eV": 0.46, "0 to 0.3 eV": 0.51, "0 to 1.5 eV": 0.89}, "shares_at_the_fermi_level_percent": {"Ti 3d": 83, "Se 4p": 6, "Mo 4d": 5, "the rest": 5}, "states_at_the_fermi_level_per_eV_per_atom_of_its_element": {"Ti 3d": 0.83, "Mo 4d": 0.2, "Se 4p": 0.063}}, "ground_state": {"method": "r²SCAN", "program": "our DFT code", "energy_above_hull_meV_per_atom": 20, "magnetic_order": "none"}, "notes_on_the_results": {"notes": ["Within 1.5 eV of the Fermi level the density of states, per eV and atom and averaged over about 0.1 eV, is highest (1.48) at +1.45 eV. Within 1.5 eV of the Fermi level it is lowest (0.34) at −1.25 eV."]}, "run_times": {"this_property": ["Our DFT code, r²SCAN single point with density of states (9 atoms, 11×11×11 k-mesh, 20×20×20 k-mesh for the density of states): 57 s on 16 vCPUs (AMD EPYC)."]}}